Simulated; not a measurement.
{"formula": "Mg3Zr2NbN6", "space_group": "C2/m", "property": "electric field gradients and quadrupole couplings", "method": {"name": "r²SCAN", "program": "dft", "known_error": "In our tests on 74 crystals, 83 quadrupole couplings of various elements lay typically 10% from the measured ones, and within 25% four times in five, though small ones can be far off."}, "notes": ["The gradients are for atoms at rest. Vzz is the tensor's principal value of largest size. A coupling is the size of eQVzz/h, for the isotope's tabulated quadrupole moment Q (Stone, IAEA, INDC(NDS)-0833, 2021). A site's number counts its element's sites in the structure's order."], "caution": "Some of these results are doubtful; see the notes after them.", "structure": {"cell": {"a": 13.726, "b": 3.157, "c": 6.302, "beta": 102.81}, "sites": [["Mg", "2a", 0, 0, 0], ["Mg", "4i", 0.3347, 0, 0.6683], ["Zr", "4i", 0.3344, 0, 0.1682], ["Nb", "2c", 0, 0, 0.5], ["N", "4i", 0.1609, 0, 0.5813], ["N", "4i", 0.1677, 0, 0.0783], ["N", "4i", 0.4996, 0, 0.2608]], "relaxed_in": "r²SCAN", "starting_structure": "a calculated one from the Alexandria database"}, "values": {"sites": {"Mg1": {"Vzz_1e21_V_per_m2": -0.66, "asymmetry": 0.06, "isotope": "25Mg", "quadrupole_coupling_size_MHz": 3.16, "highest_NQR_line_MHz": 0.948}, "Mg2": {"Vzz_1e21_V_per_m2": 0.39, "asymmetry": 0.06, "isotope": "25Mg", "quadrupole_coupling_size_MHz": 1.86, "highest_NQR_line_MHz": 0.557}, "Zr": {"Vzz_1e21_V_per_m2": 0.93, "asymmetry": 0.26, "isotope": "91Zr", "quadrupole_coupling_size_MHz": 3.97, "highest_NQR_line_MHz": 1.18}, "Nb": {"Vzz_1e21_V_per_m2": 3.08, "asymmetry": 0.32, "Vzz_axis": "along b", "isotope": "93Nb", "quadrupole_coupling_size_MHz": 23.8, "highest_NQR_line_MHz": 3.94}, "N1": {"Vzz_1e21_V_per_m2": 0.49, "asymmetry": 0.44, "isotope": "14N", "quadrupole_coupling_size_MHz": 0.245, "highest_NQR_line_MHz": 0.21}, "N2": {"Vzz_1e21_V_per_m2": 0.32, "asymmetry": 0.61, "isotope": "14N", "quadrupole_coupling_size_MHz": 0.156, "highest_NQR_line_MHz": 0.141}, "N3": {"Vzz_1e21_V_per_m2": -0.74, "asymmetry": 0.84, "isotope": "14N", "quadrupole_coupling_size_MHz": 0.367, "highest_NQR_line_MHz": 0.352}}}, "ground_state": {"method": "r²SCAN", "program": "dft", "energy_above_hull_meV_per_atom": 52, "magnetic_order": "none"}, "notes_on_the_results": {"notes": ["At Nb, a coarser mesh of k-points changes the gradient by 9%.", "By Löwdin's projections, Nb's d orbitals hold 3.63 electrons, and dxy + dx²−y² − (dxz + dyz)/2 − dz² is +0.10, with z along the axis of Vzz. These counts move charge from anions to cations, so they compare only between sites with like neighbours, and to about 0.03 electron. A positive imbalance makes Vzz more positive, but uneven p orbitals, which aren't counted, often outweigh it.", "At Mg1, Mg2, Zr, N1, N2 and N3, a coarser mesh of k-points may change the gradient by up to a quarter, or by 0.04 × 10²¹ V/m² where it is small.", "Where the asymmetry is near 1, Vzz's sign and axis say little.", "The remaining notes are on the crystal's structure and ground state.", "The ground state's Fermi level lies about 1.0 eV above a gap of about 0.8 eV, with 1 electron between them for every 12 atoms."]}, "run_times": {"this_property": ["r²SCAN single point with electric field gradients, 2 runs (12 atoms): 14 s (756 k-points) and 17 s (1,440 k-points) on 16 vCPUs (AMD EPYC).", "r²SCAN single point (12 atoms, 756 k-points): 13 s on 16 vCPUs (AMD EPYC).", "Together these used 12 vCPU-minutes."]}}